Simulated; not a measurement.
{"formula": "NaBr", "space_group": "Fm-3m", "property": "relaxed structure and ground state", "method": {"name": "r²SCAN-L", "program": "VASP 6.6.1", "in_general": "The crystal is relaxed with density functional theory in VASP, a plane-wave PAW code, using r²SCAN-L, a meta-GGA functional that takes the density's Laplacian in place of the orbitals' kinetic energy, with spin. DFT starts from a learned potential's guess (PET-MAD or PET-OMat) where that lies near the starting structure, and from the starting structure too where the guess goes far. A few collinear magnetic orders are tried wherever a moment survives, and the relaxation keeps the starting symmetry unless such an order lowers it. All this is at 0 K, for perfectly ordered crystals, without zero-point energy, spin–orbit coupling, a Hubbard U or long-range dispersion forces. VASP gives the energies, forces and stresses, and our own optimiser moves the atoms and the cell, with the stress corrected for the finite cutoff. With moments it converges badly in VASP at these settings. In our tests on 16 small magnets a tenth of its runs failed, and only four crystals had a result after four or more hours on 16 CPUs. Four elements that it doesn't take here converged in it to energies that seem too low by over 0.1 eV per atom, and a compound could do the same.", "caveats": ["In our tests this functional took one or more elements, which it isn't run on, to energies that seem too low by over 0.1 eV per atom. A compound could do the same."]}, "values": {"volume_Å3_per_atom": 25.81, "density_g_per_cm3": 3.31, "formation_energy_eV_per_atom": -1.745, "band_gap_eV": 4.82, "least_direct_gap_eV": 4.82, "magnetic_order": "none"}, "structure": {"cell": {"a": 5.91}, "sites": [["Na", "4a", 0, 0, 0], ["Br", "4b", 0.5, 0.5, 0.5]], "relaxed_in": "r²SCAN-L", "starting_structure": "a measured one from the Crystallography Open Database", "before_relaxation": {"space_group": "Fm-3m", "cell": {"a": 5.974}, "sites": [["Na", "4a", 0, 0, 0], ["Br", "4b", 0.5, 0.5, 0.5]]}}, "measured": ["Measured at 305 K: a = 5.974 Å (Deshpande, Acta Crystallographica, 1961; COD 9007464). The relaxed volume is 3.2% smaller."], "notes_on_the_results": {"notes": ["Relaxed NaBr: space group Fm-3m, 2 atoms in the primitive cell, 25.81 Å³ per atom, 3.31 g/cm³", "Neighbours: Na has 6 Br at 2.96 Å [NaBr₆ octahedron]. Br has 6 Na at 2.96 Å.", "Formation energy: −1.745 eV per atom, from bcc Na (space group Im-3m) and solid Br₂ (space group Cmce).", "Magnetism: no moments survive from a start with parallel spins.", "Band gap (r²SCAN-L): 4.82 eV, direct, at Γ."]}, "run_times": {"this_calculation": ["VASP, r²SCAN-L single point, 2 runs (2 atoms): 40 s (5×5×5 k-mesh, spin-polarised, light settings) and 51 s (7×7×7 k-mesh) on 4 vCPUs.", "The learned potential PET-OMat, finite-difference Hessian to precondition DFT's relaxation (2 atoms): 9 s on 4 vCPUs (AMD EPYC).", "VASP, r²SCAN-L relaxation (2 atoms, 5×5×5 k-mesh, 2 steps): 49 s on 4 vCPUs (Intel Xeon).", "VASP, r²SCAN-L single point with band energies (2 atoms, 6×6×6 k-mesh, bands at 47 k-points): 78 s on 4 vCPUs (AMD EPYC).", "Together these used 15 vCPU-minutes."]}}